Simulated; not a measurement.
{"formula": "Hf2PtAs", "space_group": "P2_1/m", "property": "relaxed structure and formation energy", "method": {"name": "r²SCAN", "program": "dft", "known_error": "On compounds other than oxides and halides in our tests, it missed measured formation enthalpies by 0.06 eV per atom and volumes by 1.6% on average. Its competing phases and elements may have used any of our builds. Put on one zero, their energies agreed within 0.13 meV per atom in nine of ten, but about one magnetic run in fifty ended in another state."}, "notes": ["A learned potential took the relaxation's first steps, and DFT finished it. No distortion of lower symmetry was looked for, except any that an order of spins or orbitals brings, so the crystal may be unstable against one.", "The values with spin–orbit coupling rest on a further run, with no atom moved. All the others leave it out.", "The hull is built from a list of measured and predicted phases of these elements, in the same method. Most of those were relaxed by a learned potential and then loosely by DFT, which in a few left the potential's cell as it was.", "In our tests the cohesive energies of 22 transition metals missed by 0.4 eV per atom on average, and a compound carries its elements' errors in proportion.", "The states at the Fermi level are averaged over about 0.1 eV.", "A label such as Hf1 counts that element's sites, in the structure's order.", "The formation energy is relative to hcp Hf, fcc Pt and black As (not its usual form).", "Our list of phases has no other structure of this formula, so none was compared."], "structure": {"cell": {"a": 5.378, "b": 3.796, "c": 7.802, "beta": 109.48}, "sites": [["Hf", "2e", 0.2038, 0.25, 0.4271], ["Hf", "2e", 0.7229, 0.25, 0.9279], ["Pt", "2e", 0.1325, 0.25, 0.805], ["As", "2e", 0.615, 0.25, 0.3039]], "relaxed_in": "r²SCAN", "before_relaxation": {"source": "a calculated one from the Alexandria database", "space_group": "P2_1/m", "cell": {"a": 5.401, "b": 3.822, "c": 7.814, "beta": 109.77}, "sites": [["Hf", "2e", 0.206, 0.25, 0.4266], ["Hf", "2e", 0.7234, 0.25, 0.9272], ["Pt", "2e", 0.1312, 0.25, 0.8041], ["As", "2e", 0.6161, 0.25, 0.3025]]}}, "values": {"formation_energy_eV_per_atom": -1.085, "energy_above_hull_meV_per_atom": 102, "cohesive_energy_eV_per_atom": 6.4, "band_gap_eV": 0.0, "states_at_fermi_level_per_eV_per_atom": 0.38, "unenhanced_sommerfeld_coefficient_mJ_per_K2_per_mol_of_atoms": 0.9, "density_g_per_cm3": 13.87, "volume_Å3_per_atom": 18.77, "magnetic_order": "none", "formation_energy_with_spin_orbit_eV_per_atom": -1.086, "band_gap_with_spin_orbit_eV": 0.0, "states_at_fermi_level_with_spin_orbit_per_eV_per_atom": 0.38, "dimensions_of_bonding": 3, "is_polar": false, "nearest_neighbours_Å": {"Pt–As": 2.63, "Hf–Pt": 2.68, "Hf–As": 2.69}, "neighbours": {"Hf1": "4 As (1 at 2.69, 2 at 2.76 and 1 at 2.99 Å), 3 Pt (2 at 2.82 and 1 at 3.10 Å) and 10 Hf at 3.37 to 3.97 Å", "Hf2": "4 Pt (1 at 2.68, 2 at 2.73 and 1 at 3.00 Å), 3 As (2 at 2.83 and 1 at 3.17 Å) and 6 Hf (2 at 3.39, 2 at 3.49 and 2 at 3.52 Å)", "Pt": "2 As at 2.63 Å and 7 Hf at 2.68 to 3.10 Å", "As": "2 Pt at 2.63 Å and 7 Hf at 2.69 to 3.17 Å"}, "shortest_distances_of_other_pairs_Å": {"Pt–Pt": 3.8}, "lowest_mixture_of_other_formulas": [{"formula": "HfAs", "space_group": "P6_3/mmc", "share_of_atoms": 0.5, "formation_energy_eV_per_atom": -1.151, "structure_is_from": "the Materials Project"}, {"formula": "HfPt", "space_group": "Cmcm", "share_of_atoms": 0.5, "formation_energy_eV_per_atom": -1.221, "structure_is_from": "the Materials Project"}], "energy_above_that_mixture_meV_per_atom": 102}, "notes_on_the_results": {"notes": ["Through its 4 As, Hf1 shares edges with 5 Hf, and corners with 14 Hf (Hf–As–Hf 78 to 160°). Through its 3 As, Hf2 shares edges with 3 Hf, and corners with 12 Hf (Hf–As–Hf 78 to 160°). That count leaves out Pt.", "No lower state came from starting with parallel or opposed spins."]}, "run_times": {"relaxation_and_ground_state": ["The learned potential PET-MAD, first guess at the structure, which DFT may not use (8 atoms): 11 s on 4 vCPUs (AMD EPYC).", "r²SCAN single point, 8 runs (8 atoms): from 23 s (240 k-points, light settings) to 74 s (240 k-points, spin-polarised, light settings) on 4 vCPUs (Intel Xeon), summing to 5.2 min.", "r²SCAN single point, 5 runs: from 14 s to 77 s (both of those: 16 atoms, 120 k-points, spin-polarised, light settings) on 16 vCPUs, summing to 2.5 min.", "r²SCAN relaxation (8 atoms, 240 k-points, 9 steps): 36 s on 16 vCPUs (AMD EPYC).", "r²SCAN single point with band energies (8 atoms, 288 k-points, bands at 416 k-points): 19 s on 16 vCPUs (Intel Xeon).", "r²SCAN single point with density of states (8 atoms, 150 k-points, 1,200-point k-mesh for the density of states): 16 s on 16 vCPUs (Intel Xeon).", "r²SCAN+SOC single point with density of states (8 atoms, 150 k-points, 1,200-point k-mesh for the density of states): 30 s on 16 vCPUs (AMD EPYC).", "Together these used 88 vCPU-minutes."]}}